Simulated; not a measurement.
{"material": "amorphous In₆₈Mg₁₈Al₁₄ oxide", "family": "amorphous oxide semiconductors", "design": {"base": "In", "second": "Al", "second_percent": 14, "third": "Mg", "third_percent": 18, "fourth": null, "fourth_percent": 0}, "nominal_atomic_percent": {"Al": 5.81, "In": 28.22, "Mg": 7.47, "O": 58.51}, "method": "One cell of this glass, which learned potentials quenched from the melt and DFT then relaxed. One cell's values scatter about the glass's. Springs kept the hot anions from pairing. So fast a quench leaves more disorder than a real glass has, and the composition may really crystallise or unmix. VASP then calculated the cells in r²SCAN+rVV10 at one k-point, without spin. A cell counts as relaxed if no force is over 0.15 eV/Å. A learned potential proposes how the ions follow a strain or a field, and directions in which it slides are pinned. That can leave one cell's modulus a fifth too high. The moduli are Voigt's averages, an upper bound. Neighbours are counted within 1.32 times the cation's usual distance to its three nearest anions, and their means are over the cations. The mean bond length averages each kind of bond's median. The formation energy is from the elements' crystals and molecules, whose runs had their own cutoff and k-meshes, with no correction. The electrons' responses are plain r²SCAN's. The spectrum is of independent electrons on a finer mesh, with the empty bands raised by HSE06's shift. Tauc's line is fitted where α is 30,000 to 200,000 per cm, and no gap is given where it ends well below the cells' lowest transitions. The index is at 633 nm, from ε∞ in a finite field, with that spectrum's dispersion.", "check_against_measurements": {"summary": "Against measurements on dense films and bulk glasses of oxides and oxynitrides, this method's mean error, and its root-mean-square error in a change, were: density 1% low and 5% (45 cases); Young's modulus 18% low and 21% (29 cases); index 1% high and 3% (34 cases); dielectric constant κ 3% low and 37% (76 cases); Tauc gap 13% low and 23% (31 cases, and 1 with no value). Over amorphous materials of all sorts, they were 1% high and 2% for 50 bond lengths, and 1% high and 13% for 53 coordination numbers. No formation energy or thermal conductivity was compared.", "properties": {"density": {"bar": "met", "least_change_taken_as_resolved": "12%"}, "Young's modulus": {"bar": "missed, with an error in a change of 21% (23% among films), against a bar of 11% and 64% for predicting no change", "least_change_taken_as_resolved": "26%"}, "refractive index": {"bar": "missed, with an error in a change of 4.1% among films, against a bar of 3.5% and 19% for predicting no change", "least_change_taken_as_resolved": "7%"}, "dielectric constant κ": {"bar": "missed, with an error in a change of 37% (45% among films), against a bar of 15% and 90% for predicting no change", "least_change_taken_as_resolved": "57%"}, "mean bond length": {"bar": "missed, with an error in a change of 2.7% among films, against a bar of 2% and 22% for predicting no change", "least_change_taken_as_resolved": "4%"}, "mean coordination number": {"bar": "missed, with an error in a change of 13% (15% among films), against a bar of 10% and 69% for predicting no change", "least_change_taken_as_resolved": "17%"}}}, "atoms_in_the_cell": {"Al": 6, "In": 28, "Mg": 8, "O": 59}, "density_g_per_cm3": 5.942, "youngs_modulus_gpa": 125.505, "mean_coordination": 5.31, "mean_bond_length_angstrom": 2.096, "formation_energy_ev_per_atom": -2.173, "bulk_modulus_gpa": 118.736, "shear_modulus_gpa": 47.402, "failures": [], "structure_from_the_learned_potential": {"cubic_cell_side_angstrom": 10.804, "positions_angstrom": {"Al": [[0.803, 9.768, 3.181], [0.218, 3.768, 10.099], [7.372, 3.49, 3.385], [2.92, 9.297, 0.05], [7.851, 9.548, 9.448], [3.373, 4.269, 5.518]], "In": [[5.393, 6.098, 7.802], [10.179, 10.05, 6.619], [2.715, 1.804, 0.257], [8.29, 2.173, 9.166], [3.321, 2.992, 8.256], [10.271, 2.305, 2.023], [0.22, 6.861, 1.24], [2.597, 8.198, 7.957], [9.225, 8.02, 3.955], [4.597, 1.83, 3.162], [6.178, 3.297, 6.456], [6.899, 8.918, 6.506], [0.471, 0.163, 9.714], [8.955, 9.936, 1.351], [5.524, 4.555, 0.591], [6.565, 1.487, 0.822], [0.44, 5.172, 7.078], [3.362, 7.359, 2.132], [1.474, 7.204, 4.783], [10.252, 7.78, 8.908], [1.519, 1.839, 4.375], [9.025, 1.935, 5.719], [5.74, 6.283, 4.238], [3.946, 9.336, 4.646], [8.466, 5.62, 6.068], [2.591, 5.753, 10.148], [5.117, 0.129, 9.033], [7.84, 6.756, 1.086]], "Mg": [[8.239, 5.344, 9.242], [5.483, 7.913, 10.113], [0.82, 2.058, 7.488], [10.264, 4.86, 3.765], [7.119, 0.044, 4.152], [5.956, 9.204, 1.992], [4.263, 1.107, 5.953], [2.5, 4.512, 2.531]], "O": [[7.227, 0.41, 9.726], [5.863, 0.291, 2.558], [2.353, 8.921, 3.233], [6.428, 5.828, 2.208], [8.651, 1.155, 1.258], [1.067, 3.781, 8.516], [5.334, 7.364, 6.192], [0.914, 4.99, 0.364], [1.991, 7.756, 0.301], [4.034, 6.907, 9.072], [9.585, 9.672, 10.184], [5.56, 10.351, 5.529], [3.897, 5.153, 4.054], [6.058, 3.112, 2.225], [4.374, 4.433, 7.04], [7.802, 9.281, 2.976], [0.392, 0.652, 3.019], [7.234, 8.773, 0.315], [6.997, 4.595, 4.782], [2.067, 5.484, 5.888], [9.508, 6.096, 7.837], [0.687, 9.362, 8.131], [7.523, 1.969, 4.305], [9.33, 3.842, 9.784], [9.445, 6.747, 10.538], [2.625, 8.477, 5.967], [0.148, 1.124, 5.864], [0.096, 9.096, 4.75], [8.378, 10.407, 5.651], [1.296, 6.657, 8.559], [10.036, 1.155, 8.354], [7.678, 7.369, 5.181], [3.604, 3.799, 10.115], [3.465, 9.585, 9.196], [8.649, 8.892, 7.916], [4.718, 2.788, 5.034], [4.625, 0.936, 0.066], [4.986, 8.056, 3.357], [10.332, 6.404, 5.09], [4.427, 8.723, 0.796], [6.207, 9.094, 8.62], [10.562, 8.852, 2.096], [0.528, 2.25, 0.19], [6.675, 3.134, 10.31], [7.654, 2.168, 7.213], [0.837, 3.512, 3.336], [1.545, 6.307, 2.862], [2.142, 1.348, 8.88], [3.023, 2.605, 2.153], [8.971, 3.74, 2.759], [2.373, 2.789, 6.172], [6.549, 6.145, 10.155], [3.727, 5.556, 1.184], [7.082, 4.959, 7.587], [9.372, 6.451, 2.533], [3.212, 0.565, 4.406], [9.838, 3.931, 5.83], [1.836, 10.598, 0.474], [4.854, 1.655, 7.679]]}}, "structure_relaxed_by_dft": {"cubic_cell_side_angstrom": 10.806, "positions_angstrom": {"Al": [[0.804, 9.77, 3.181], [0.22, 3.766, 10.105], [7.372, 3.478, 3.393], [2.919, 9.295, 0.049], [7.853, 9.547, 9.45], [3.375, 4.288, 5.524]], "In": [[5.411, 6.097, 7.832], [10.184, 10.046, 6.615], [2.723, 1.806, 0.25], [8.292, 2.166, 9.176], [3.315, 3.0, 8.246], [10.272, 2.313, 2.013], [0.222, 6.859, 1.246], [2.606, 8.187, 7.955], [9.224, 8.023, 3.954], [4.596, 1.839, 3.171], [6.181, 3.295, 6.463], [6.897, 8.909, 6.511], [0.476, 0.158, 9.706], [8.961, 9.95, 1.351], [5.52, 4.56, 0.595], [6.557, 1.492, 0.824], [0.445, 5.176, 7.084], [3.375, 7.348, 2.139], [1.478, 7.201, 4.78], [10.254, 7.78, 8.912], [1.517, 1.846, 4.377], [9.027, 1.929, 5.73], [5.75, 6.29, 4.241], [3.941, 9.348, 4.64], [8.469, 5.62, 6.068], [2.59, 5.749, 10.146], [5.116, 0.129, 9.03], [7.845, 6.762, 1.084]], "Mg": [[8.249, 5.343, 9.241], [5.491, 7.916, 10.119], [0.813, 2.062, 7.482], [10.256, 4.857, 3.769], [7.119, 0.036, 4.153], [5.958, 9.21, 1.995], [4.278, 1.101, 5.955], [2.493, 4.511, 2.518]], "O": [[7.226, 0.408, 9.728], [5.859, 0.291, 2.567], [2.358, 8.927, 3.223], [6.407, 5.857, 2.195], [8.647, 1.166, 1.255], [1.072, 3.782, 8.525], [5.34, 7.358, 6.212], [0.914, 4.983, 0.376], [1.987, 7.755, 0.297], [4.035, 6.911, 9.085], [9.592, 9.671, 10.187], [5.561, 10.349, 5.535], [3.895, 5.17, 4.053], [6.06, 3.118, 2.232], [4.379, 4.444, 7.046], [7.801, 9.285, 2.97], [0.382, 0.653, 3.018], [7.232, 8.771, 0.31], [6.998, 4.591, 4.78], [2.076, 5.506, 5.902], [9.509, 6.103, 7.838], [0.694, 9.357, 8.126], [7.52, 1.961, 4.314], [9.336, 3.838, 9.78], [9.452, 6.739, 10.542], [2.631, 8.481, 5.966], [0.152, 1.117, 5.86], [0.102, 9.097, 4.748], [8.379, 10.392, 5.644], [1.298, 6.652, 8.564], [10.032, 1.153, 8.346], [7.672, 7.365, 5.173], [3.604, 3.796, 10.113], [3.464, 9.586, 9.196], [8.649, 8.893, 7.919], [4.708, 2.796, 5.044], [4.627, 0.927, 0.071], [4.991, 8.066, 3.366], [10.331, 6.406, 5.089], [4.428, 8.721, 0.798], [6.207, 9.091, 8.621], [10.56, 8.85, 2.099], [0.531, 2.244, 0.184], [6.683, 3.145, 10.321], [7.656, 2.158, 7.222], [0.834, 3.515, 3.329], [1.55, 6.308, 2.86], [2.142, 1.347, 8.869], [3.027, 2.611, 2.148], [8.966, 3.739, 2.759], [2.352, 2.82, 6.168], [6.551, 6.144, 10.138], [3.723, 5.551, 1.178], [7.094, 4.951, 7.586], [9.37, 6.445, 2.536], [3.21, 0.572, 4.414], [9.839, 3.925, 5.83], [1.841, 10.601, 0.474], [4.856, 1.663, 7.679]]}}, "run_times": ["melt and quench on the learned potential PET-MAD-S 1.6 (with VASP's single points, to correct its pressure), 6 runs (99 to 101 atoms): 1,994 to 6,646 s each on 16 vCPUs (AMD EPYC, Intel Xeon).", "r²SCAN+rVV10 relaxation in VASP, 6 runs (99 to 101 atoms): 646 to 3,890 s each on 16 vCPUs (AMD EPYC, Intel Xeon).", "r²SCAN response to a field in VASP, 4 runs (99 to 101 atoms): 942 to 2,333 s each on 16 vCPUs (AMD EPYC, Intel Xeon).", "r²SCAN+rVV10 force constants in VASP, 4 runs (99 to 101 atoms): 694 to 1,559 s each on 16 vCPUs (AMD EPYC, Intel Xeon).", "r²SCAN+rVV10 elastic constants in VASP, 6 runs (99 to 101 atoms): 980 to 1,967 s each on 16 vCPUs (AMD EPYC, Intel Xeon).", "HSE06 levels in VASP, 4 runs (99 to 101 atoms): 222 to 544 s each on 16 vCPUs (AMD EPYC, Intel Xeon).", "r²SCAN optical spectrum in VASP, 4 runs (99 to 101 atoms): 1,115 to 1,982 s each on 16 vCPUs (AMD EPYC, Intel Xeon)."]}